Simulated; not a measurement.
{"film": "amorphous Ga–Zn oxide (Ga:Zn = 1:2)", "defect": "one added H", "method": "Plane-wave PAW DFT in VASP 6.6.1, with the potentials In_d, Ga_d_GW, Zn, O and H, at 450 eV, in a periodic amorphous cell of about 72 metal atoms, made self-consistent at the one k-point (¼, ¼, ¼). Each run begins with a rough one in PBEsol, which in a charged cell gives a BRMIX warning, as it starts from neutral atoms. Every run is a single point at a structure that r²SCAN relaxed in our DFT code, in a cell that a learned potential had quenched. A defect's structure is a minimum from a search about one site. It needn't be the lowest there, nor its charge the stable one. The cell has one defect for about 100 O, and a uniform background cancels any charge. Its O are matched to the perfect film's by the least movement, which also names any vacant site, and a distance from the defect is from the nearest of that site and its H. The O K edge is the absorption of X-rays by one O's 1s electron, in the dipole approximation, as the mean of three polarisations. The cell is made self-consistent, without spin, with a whole 1s electron or half of one taken from that O and from the cell, in the meta-GGA r²SCAN or LAK. With that density held, the empty levels are found at four special k-points. A line's energy is its level, plus the cost in total energy of the whole hole in the same functional, plus one constant for each method, which puts crystalline ZnO's highest peak at 537.6 eV, the median of seven published spectra, which span 1.1 eV. Lines are Gaussians, 1 eV wide at half height, and there are no vibrations or excitations of a second electron. Everything is for 528 to 548 eV. The edge is where the cross-section first reaches 0.25 Mb, the mean energy is weighted by it, and a peak is a maximum that stands out by 3% of the highest. An initial-state shift is the depth of r²SCAN's 1s level with no hole, less the mean in the perfect cell. For that, the levels of the half of the atoms that lie furthest from the defect are aligned with the perfect cell's. The O is the hydroxyl's, or at a vacancy the one within 4 Å whose level the vacancy changes most, up or down. It's compared with the O at the same site of the perfect film. A film's spectrum would be the mean over all its O. The initial-state shifts aren't corrected for the charged defect's periodic images or background. In, Ga and Zn count as bonded to O within 2.65, 2.35 and 2.5 Å, and to H within 2.45, 2.2 and 2.25, and H to O within 1.3.", "film's_making": "The film is modelled by 7 cubic, periodic and stoichiometric cells of 156 atoms, with no surface and no hydrogen of their own. A learned potential cooled each from a melt, at 30 K/ps from 1,900 to 700 K, at no pressure. Most compositions were cooled more slowly, but those like this one then tend to crystallise. 1 more of this film's cells was dropped for beginning to crystallise. r²SCAN relaxed the cells to zero pressure, though a cube keeps a shear stress of about 1 GPa, and aged them: it put a vacancy (neutral, and +2) or a proton at each O, or a hydride beside each metal atom, relaxed, undid that and relaxed again, and kept any form that was over 0.04 eV lower with no O–O or metal–metal bond. A wider search can still find lower ones. A sputtered or ALD film isn't made so, and its structure may differ.", "known_errors": "At three sites in r²SCAN with a whole hole, a 3×3×3 mesh in place of the four k-points changed the cross-section by 1% on average, and moved the edge and peaks by at most 0.1 eV, though a faint peak can come or go. No larger cell was tried, and no second code has repeated a spectrum.", "lab_check": "Six measured peaks of crystalline β-Ga₂O₃, In₂O₃ and Mg(OH)₂ were compared with our nearest ones. On the scale that we had fixed beforehand, from the highest peaks of ZnO and MgO, r²SCAN's with a whole hole were 1.0 eV off on average, or 30% of the peaks' spacing, which misses our bar of 15%. That matched different peaks of MgO, so after seeing the spectra we set the scale here on ZnO alone. On it the miss is 0.5 eV (15%) with a whole hole in either functional, which is no fresh test. Half a hole does as well on the oxides, but gives no separate first peak in the hydroxide. The heights weren't checked, and we found no measured spectrum of a film like these or of a defect.", "series": "O K edges: added H atoms in amorphous Ga–Zn oxide (Ga:Zn = 1:2)", "cell": {"name": "cell 5, site 116", "atoms_with_no_defect": "Ga24 Zn48 O84", "side_Å": 12.67, "film's_density_g/cm³": 5.14}, "charge": "+1", "hydrogen_is": "a hydroxyl", "atoms_within_4_Å_of_the_defect_or_described_below,_by_their_numbers_in_this_cell,_xyz_in_Å": "H 156: 0.00 0.00 0.00; O 131: 0.13 -0.84 0.48; O 148: 0.46 2.27 -0.42; Ga 13: 1.92 -1.54 0.23; O 140: 2.36 0.27 0.91; Zn 67: 0.12 -0.47 2.54; O 127: -0.75 1.20 2.26; Zn 64: -2.34 0.73 1.11; Ga 18: -0.98 -2.52 0.69; O 72: -2.55 -1.17 0.68; Zn 62: 0.43 2.56 1.51; O 87: -1.30 -2.67 -1.19; O 116: 2.47 -1.54 -1.57; O 96: 0.94 -3.21 0.60; O 98: -2.74 2.05 -0.33; Zn 61: -2.86 -1.45 -1.28; O 100: -2.29 -0.17 -2.59; Ga 3: 1.54 2.49 -1.89; Zn 54: -1.22 3.29 -0.60; O 97: -0.45 -2.39 2.73; Ga 20: 3.56 1.10 -0.17; O 149: 2.97 1.30 -1.89; O 133: 0.33 -1.47 -3.61", "about_this_form": ["The film doesn't go back once this defect is undone, so its changes include a lasting rearrangement."], "O": "atom 131", "is": "a hydroxyl's O", "neighbours_(and_how_many_O_each_metal_has)": "Ga at 1.94 Å (5 O), Ga at 2.03 Å (6 O), Zn at 2.10 Å (4 O); H at 0.973 Å", "from_the_defect_Å": 0.97, "in_the_perfect_film": "Ga at 1.84 Å (5 O), Ga at 1.93 Å (6 O), Zn at 2.05 Å (4 O), Zn at 2.11 Å (4 O)", "moved_from_there_Å": 0.18, "initial-state_shift_in_r²SCAN_eV": 1.02, "of_which_the_change_from_the_perfect_film_eV": 1.19, "absorption_in_the_perfect_film": {"cross-section_in_Mb_at_every_0.5_eV_from_528_eV": {"r²SCAN, whole hole": "0.00 0.00 0.00 0.00 0.00 0.00 0.02 0.05 0.12 0.26 0.46 0.65 0.95 1.27 1.25 1.00 0.84 0.72 0.53 0.42 0.44 0.54 0.62 0.66 0.64 0.60 0.57 0.59 0.63 0.62 0.61 0.59 0.55 0.52 0.49 0.51 0.54 0.53 0.47 0.41 0.39", "r²SCAN, half a hole": "0.00 0.00 0.00 0.00 0.00 0.02 0.04 0.08 0.15 0.25 0.36 0.53 0.84 1.19 1.30 1.17 1.07 0.92 0.65 0.51 0.54 0.63 0.71 0.73 0.71 0.66 0.65 0.72 0.76 0.76 0.75 0.71 0.67 0.61 0.61 0.65 0.67 0.62 0.53 0.49 0.52", "LAK, whole hole": "0.00 0.00 0.00 0.00 0.00 0.00 0.02 0.06 0.13 0.28 0.46 0.66 1.00 1.28 1.17 0.92 0.78 0.66 0.50 0.42 0.46 0.53 0.57 0.58 0.56 0.55 0.54 0.57 0.62 0.62 0.62 0.59 0.54 0.50 0.48 0.51 0.53 0.52 0.45 0.40 0.40"}, "peaks_in_eV_(and_Mb)": {"r²SCAN, whole hole": "534.7 (1.31), 539.5 (0.66), 542.1 (0.64), 546.0 (0.54)", "r²SCAN, half a hole": "534.9 (1.30), 539.6 (0.73), 542.2 (0.77), 545.9 (0.67)", "LAK, whole hole": "534.6 (1.29), 539.3 (0.58), 542.2 (0.62), 546.0 (0.53)"}, "edge_eV": {"r²SCAN, whole hole": 532.47, "r²SCAN, half a hole": 532.5, "LAK, whole hole": 532.4}, "mean_energy_eV": {"r²SCAN, whole hole": 539.37, "r²SCAN, half a hole": 539.67, "LAK, whole hole": 539.34}}, "absorption_with_the_defect": {"cross-section_in_Mb_at_every_0.5_eV_from_528_eV": {"r²SCAN, whole hole": "0.00 0.00 0.00 0.00 0.00 0.00 0.00 0.00 0.00 0.00 0.02 0.06 0.19 0.44 0.79 1.15 1.50 1.56 1.25 0.94 0.81 0.68 0.54 0.50 0.60 0.73 0.81 0.77 0.65 0.53 0.52 0.61 0.65 0.59 0.58 0.55 0.48 0.45 0.45 0.47 0.50", "r²SCAN, half a hole": "0.00 0.00 0.00 0.00 0.00 0.00 0.00 0.00 0.00 0.01 0.03 0.07 0.15 0.25 0.37 0.56 0.87 1.23 1.37 1.26 1.12 0.90 0.65 0.55 0.64 0.86 1.00 1.01 0.84 0.67 0.70 0.80 0.78 0.77 0.73 0.63 0.56 0.52 0.53 0.59 0.60", "LAK, whole hole": "0.00 0.00 0.00 0.00 0.00 0.00 0.00 0.00 0.00 0.01 0.02 0.09 0.26 0.54 0.92 1.21 1.39 1.36 1.10 0.88 0.80 0.69 0.55 0.52 0.61 0.68 0.71 0.68 0.59 0.49 0.48 0.56 0.64 0.61 0.59 0.55 0.47 0.44 0.44 0.47 0.48"}, "peaks_in_eV_(and_Mb)": {"r²SCAN, whole hole": "536.3 (1.59), 541.1 (0.81), 543.9 (0.65)", "r²SCAN, half a hole": "536.9 (1.37), 541.2 (1.03), 543.6 (0.80)", "LAK, whole hole": "536.2 (1.41), 541.1 (0.71), 544.0 (0.64)"}, "edge_eV": {"r²SCAN, whole hole": 534.15, "r²SCAN, half a hole": 534.48, "LAK, whole hole": 533.98}, "mean_energy_eV": {"r²SCAN, whole hole": 540.01, "r²SCAN, half a hole": 540.72, "LAK, whole hole": 539.95}}, "change_from_the_perfect_film_eV": {"edge": {"r²SCAN, whole hole": 1.69, "r²SCAN, half a hole": 1.98, "LAK, whole hole": 1.58}, "mean energy": {"r²SCAN, whole hole": 0.64, "r²SCAN, half a hole": 1.05, "LAK, whole hole": 0.61}}, "run_times": ["r²SCAN ground state, with core levels and field gradients, in VASP, 2 runs (156 to 157 atoms): 606 to 638 s each on 16 vCPUs (AMD EPYC).", "r²SCAN single point with a core hole, and its absorption at that density, in VASP, 2 runs (156 to 157 atoms): 1,700 to 1,734 s each on 16 vCPUs (AMD EPYC, Intel Xeon).", "r²SCAN single point with half a core hole, and its absorption at that density, in VASP, 2 runs (156 to 157 atoms): 2,100 to 2,187 s each on 16 vCPUs (AMD EPYC, Intel Xeon).", "LAK single point with a core hole, and its absorption at that density, in VASP, 2 runs (156 to 157 atoms): 1,611 to 2,014 s each on 16 vCPUs (AMD EPYC).", "LAK ground state, with core levels and field gradients, in VASP, 2 runs (156 to 157 atoms): 540 to 580 s each on 16 vCPUs (AMD EPYC)."]}